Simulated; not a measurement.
{"formula": "RbVF4·2H2O", "space_group": "C2/c", "property": "orbital make-up of the electronic states", "method": {"name": "r²SCAN+U (U = 1 eV on V), with Löwdin's projections of the states", "program": "our DFT code", "known_error": "In our tests on eleven compounds of Cr to Ni, VASP's U, which acts on other orbitals than our DFT code's, gave the d states 1 to 9 points more of the valence edge, in one made the lowest empty state another band's, and moved the d states' centre up by up to 0.4 eV and the anion's p down by up to 0.6 in the five where those were compared, while another choice of orbitals often changes a share by 10 to 60% of itself."}, "notes": ["Our DFT code projects the states on free atoms' orbitals, made orthogonal by Löwdin's method, and our own script averages over energy, so counts and shares are approximate.", "A shell's centre is the mean energy of the middle 80% of its filled states, over all its element's atoms, and its marks are the means around their 10% and 90% points. Its count includes its share of the bonds, so a formally empty shell has one too.", "What a shell has below the lowest energy that is counted, as in the 2s bands of N, O and F, is left out, so its count can be short.", "Energies are from the valence-band top, and states are counted down to −12 eV, or −17 for Rb 4p. A shell may have gaps between its marks, so its centre is a mean and needn't be a level. Weight in a distant band can pull a mark far out, and the centre too.", "The U lowers the filled states of the shell that it acts on and raises the empty ones, so these figures depend on its size.", "The shares of the highest filled and the lowest empty state are means over any states that are degenerate with them. Those within 0.3 eV can differ, since a flatter band nearby can outweigh that state.", "The rest of the states lies in shells that aren't named, such as most elements' outer s, or in no orbital, as between the atoms. Most metals' empty p shells aren't projected on, so their neighbours' counts and shares take in part of that weight.", "These states are calculated without spin–orbit coupling, which would split Rb 4p.", "The remaining notes are on the crystal's structure and ground state.", "In our tests on five chlorides and bromides, the gap in r²SCAN with a U was up to 1.5 eV too narrow. We have tested no fluoride, whose gap may be several eV too narrow.", "r²SCAN+U can choose the wrong magnetic order, or give one to a crystal that really has none."], "caution": "The crystal's structure or ground state is in some doubt; see the notes after the results.", "values": {"filled_shells": {"Rb 4p": {"electrons_per_atom": 6.0, "centre_eV": -9.75, "lower_mark_eV": -9.8, "upper_mark_eV": -9.6}, "V 3d": {"electrons_per_atom": 3.0, "centre_eV": -2.22, "lower_mark_eV": -5.8, "upper_mark_eV": 0.0}, "O 2p": {"electrons_per_atom": 5.0, "centre_eV": -5.57, "lower_mark_eV": -9.1, "upper_mark_eV": -3.2}, "H 1s": {"electrons_per_atom": 0.3, "centre_eV": -8.65, "lower_mark_eV": -9.3, "upper_mark_eV": -6.3}, "F 2p": {"electrons_per_atom": 5.7, "centre_eV": -4.47, "lower_mark_eV": -5.8, "upper_mark_eV": -3.5}}, "shares_within_0.3_eV_of_the_valence_band_top_percent": {"V 3d": 82, "F 2p": 13, "O 2p": 4, "H 1s": 1, "the rest": 1}, "shares_within_0.3_eV_of_the_conduction_band_bottom_percent": {"V 3d": 87, "F 2p": 11, "the rest": 1}, "shares_of_the_highest_filled_state_percent": {"V 3d": 80, "F 2p": 13, "O 2p": 6, "the rest": 2}, "shares_of_the_lowest_empty_state_percent": {"V 3d": 87, "F 2p": 11, "the rest": 2}, "other_spins_edge_below_the_valence_band_top_eV": 3.12, "other_spins_edge_above_the_conduction_band_bottom_eV": 1.25, "top_and_bottom_have_opposite_spins": false}, "structure": {"cell": {"a": 11.961, "b": 6.289, "c": 9.123, "beta": 124.83}, "sites": [["Rb", "4e", 0, 0.2208, 0.25], ["V", "4c", 0.25, 0.25, 0], ["O", "8f", 0.1291, 0.3667, 0.7402], ["H", "8f", 0.0483, 0.2819, 0.6523], ["H", "8f", 0.177, 0.4063, 0.6846], ["F", "8f", 0.0905, 0.1613, 0.9846], ["F", "8f", 0.2388, 0.4733, 0.5787]], "relaxed_in": "r²SCAN+U (U = 1 eV on V)", "starting_structure": "a calculated one from the Materials Project"}, "ground_state": {"method": "r²SCAN+U", "program": "our DFT code", "energy_above_hull_meV_per_atom": 0, "magnetic_order": "ferromagnetic", "kind_of_order_is_decided_in_this_method": false}, "notes_on_the_results": {"notes": ["The highest energy at which Rb 4p holds most of the states is −9.68 eV, and the next band begins 0.20 eV above that.", "The remaining notes are on the crystal's structure and ground state.", "The magnetic order is undecided, since the lowest states are too close to rank with confidence.", "The electrons with a U may settle in several states, and this is the lowest that a search found in this cell."]}, "run_times": {"this_property": ["Our DFT code, r²SCAN+U single point with density of states (24 atoms, 5×5×5 k-mesh, 11×11×11 k-mesh for the density of states, spin-polarised): 2.0 min on 16 vCPUs (AMD EPYC)."]}}